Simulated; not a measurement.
{"formula": "Rb5F6", "space_group": "C2/m", "property": "magnetic ground state among collinear orders", "method": {"name": "r²SCAN", "program": "dft", "known_error": "On oxides and halides that come out as metals without a U in our tests, it told rightly whether a magnet has a net moment or is an antiferromagnet in 25 of 44, and gave moments to 32 of 38 that have no magnetic order. Its competing phases and elements may have used any of our builds. Put on one zero, their energies agreed within 0.13 meV per atom in nine of ten, but about one magnetic run in fifty ended in another state."}, "notes": ["The moments are spins alone, and a site's is that within a sphere whose radius is about 0.4 of its atom's shortest bond.", "A label such as F1 counts that element's sites, in the structure's order.", "r²SCAN can give a metal moments that are too large, or that the real one lacks, and can choose the wrong order."], "caution": "Some of these results are doubtful; see the notes after them.", "structure": {"cell": {"a": 6.932, "b": 12.175, "c": 6.753, "beta": 107.32}, "sites": [["Rb", "2a", 0, 0, 0], ["Rb", "4g", 0, 0.3472, 0], ["Rb", "4h", 0, 0.1701, 0.5], ["F", "4i", 0.2269, 0, 0.7514], ["F", "8j", 0.2279, 0.1803, 0.2276]], "relaxed_in": "r²SCAN", "starting_structure": "a calculated one from the Alexandria database"}, "values": {"magnetic_order": "ferromagnetic", "kind_of_order_is_decided_in_this_method": false, "net_moment_μB_per_formula_unit": 1.0, "magnetisation_T": 0.043, "site_moments_μB": {"F1": 0.17, "F2": 0.16}, "spin_polarisation_at_fermi_level_percent": -100, "whole_band_gap_of_the_insulating_spin_eV": 6.93, "list_of_orders": [{"order": "parallel spins", "energy_meV_per_magnetic_atom": 0}, {"order": "spins opposed in all of the F2–F2 pairs at 3.60 Å, none of the F1–F1 pairs at 3.88 Å and 1/3 of the F1–F2 pairs at 3.89 Å", "energy_meV_per_magnetic_atom": 0.5}, {"order": "spins opposed in all of the F2–F2 pairs at 3.60 Å, none of the F1–F1 pairs at 3.88 Å and half of the F1–F2 pairs at 3.89 Å", "energy_meV_per_magnetic_atom": 0.9}]}, "ground_state": {"method": "r²SCAN", "program": "dft", "energy_above_hull_meV_per_atom": 87}, "notes_on_the_results": {"notes": ["By their coarse meshes of k-points, the list's energies can be several meV off.", "The polarisation is averaged over about 0.1 eV, and is negative since it favours the minority spin.", "The magnetic order is undecided, since the lowest states are too close to rank with confidence. One of them has opposed spins and no net moment, and the values are for another.", "This is the lowest state found from 27 collinear starts. The list's distances and energies, per F, are from rougher runs with fewer k-points, on the structure relaxed from parallel spins. With the full k-points, and relaxed only where that promised a gain, the best other state lies 0.5 meV per F higher. The list leaves out further states, from +1.3 up.", "It is a half-metal, with its gap in the majority spin. The crystal's carriers and moments are those of holes in its anions' p bands. A functional without exact exchange spreads such holes too far, and so can a hybrid on the same symmetric structure. A real crystal would probably trap them, on single anions or in bonds between two, and not be a magnetic metal."]}}